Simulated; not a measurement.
{"formula": "Sc8NiSn2", "space_group": "C2/m", "property": "a calculation that gave no result", "of": {"calculation": "magnetocrystalline anisotropy", "settings": {"functional": "r2SCAN", "self-consistent": false}}, "method": {"name": "magnetocrystalline anisotropy, for the crystal as relaxed in r²SCAN", "program": "dft"}, "caution": "The crystal's structure or ground state is in some doubt; see the notes after the results.", "structure": {"cell": {"a": 16.947, "b": 4.941, "c": 6.211, "beta": 110.36}, "sites": [["Sc", "4i", 0.0882, 0, 0.746], ["Sc", "4i", 0.1402, 0, 0.3175], ["Sc", "4i", 0.2879, 0, 0.8708], ["Sc", "4i", 0.4902, 0, 0.7584], ["Ni", "2a", 0, 0, 0], ["Sn", "4i", 0.3272, 0, 0.3732]], "relaxed_in": "r²SCAN", "starting_structure": "a calculated one from the Alexandria database"}, "ground_state": {"method": "r²SCAN", "program": "dft", "energy_above_hull_meV_per_atom": 102, "magnetic_order": "ferromagnetic", "kind_of_order_is_decided_in_this_method": false}, "notes_on_the_results": {"notes": ["The anisotropy is not settled, since the spins' response to spin–orbit coupling could not be solved.", "The remaining notes are on the crystal's structure and ground state.", "The magnetic order is undecided, since the lowest states are too close to rank with confidence. DFT often gives a metal weak moments that the real one lacks, so this one's may not be real."]}, "run_times": {"this_calculation": ["r²SCAN single point with force-theorem magnetic anisotropy, stopped by an error (11 atoms, 243 k-points, spin-polarised): 58 s on 16 vCPUs (AMD EPYC)."]}}